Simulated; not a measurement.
{"formula": "Ba3Zn2In2", "space_group": "C2/m", "property": "electric field gradients and quadrupole couplings", "method": {"name": "r²SCAN", "program": "dft", "known_error": "In our tests on 74 crystals, 83 quadrupole couplings of various elements lay typically 10% from the measured ones, and within 25% four times in five, though small ones can be far off."}, "notes": ["The gradients are for atoms at rest. Vzz is the tensor's principal value of largest size. A coupling is the size of eQVzz/h, for the isotope's tabulated quadrupole moment Q (Stone, IAEA, INDC(NDS)-0833, 2021). A site's number counts its element's sites in the structure's order.", "Spin–orbit coupling is left out, which can move the gradients at and beside In. In our tests it moved some heavy elements' by next to nothing, and Bi's in Bi₂Se₃ by over half."], "caution": "Some of these results are doubtful; see the notes after them.", "structure": {"cell": {"a": 13.387, "b": 4.475, "c": 9.044, "beta": 114.3}, "sites": [["Ba", "2a", 0, 0, 0], ["Ba", "4i", 0.1913, 0, 0.6524], ["Zn", "4i", 0.3004, 0, 0.0624], ["In", "4i", 0.4813, 0, 0.6623]], "relaxed_in": "r²SCAN", "starting_structure": "a calculated one from the Alexandria database"}, "values": {"sites": {"Ba1": {"Vzz_1e21_V_per_m2": -8.01, "asymmetry": 0.53, "isotope": "137Ba", "quadrupole_coupling_size_MHz": 45.7, "highest_NQR_line_MHz": 23.9}, "Ba2": {"Vzz_1e21_V_per_m2": -5.37, "asymmetry": 0.53, "isotope": "137Ba", "quadrupole_coupling_size_MHz": 30.7, "highest_NQR_line_MHz": 16.0}, "Zn": {"Vzz_1e21_V_per_m2": 6.34, "asymmetry": 0.45, "isotope": "67Zn", "quadrupole_coupling_size_MHz": 18.7, "highest_NQR_line_MHz": 5.41}, "In": {"Vzz_1e21_V_per_m2": 13.3, "asymmetry": 0.55, "Vzz_axis": "along b", "isotope": "115In", "quadrupole_coupling_size_MHz": 249, "highest_NQR_line_MHz": 40.4}}}, "ground_state": {"method": "r²SCAN", "program": "dft", "energy_above_hull_meV_per_atom": 59, "magnetic_order": "none"}, "notes_on_the_results": {"notes": ["By Löwdin's projections, In's p orbital along the axis of Vzz holds 0.63 electrons, and the two across it 0.85 each on average. These counts move charge from anions to cations, so they compare only between sites with like neighbours, and to about 0.03 electron. In our tests such counts followed large changes of a gradient, but not always those of about 10%.", "At Ba1, Ba2 and Zn, a coarser mesh of k-points may change the gradient by up to a quarter, or by 0.04 × 10²¹ V/m² where it is small."]}, "run_times": {"this_property": ["r²SCAN single point with electric field gradients, 2 runs (7 atoms): 16 s (800 k-points) and 26 s (1,728 k-points) on 16 vCPUs (AMD EPYC).", "r²SCAN single point (7 atoms, 432 k-points): 13 s on 16 vCPUs (AMD EPYC).", "Together these used 15 vCPU-minutes."]}}